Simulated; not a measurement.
{"formula": "Cs2LiPS4", "space_group": "P-1", "property": "refractive index and optical absorption", "method": {"name": "r²SCAN+rVV10 by independent particles, moved to HSE06's gap, without excitons, local fields, phonons or spin–orbit coupling", "program": "dft", "known_error": "In our tests on 54 crystals with direct gaps over 1.2 eV, it missed the refractive index measured below the gap by 3% on average, while Abbe numbers were about a quarter too high, and absorption near the edge was often only half the measured."}, "notes": ["The remaining notes are on the crystal's structure and ground state.", "The gap in r²SCAN+rVV10 is typically 20 to 30% too narrow, by our tests."], "caution": "The crystal's structure or ground state is in some doubt; see the notes after the results.", "values": {"refractive_index_at_long_wavelengths": 1.97, "electronic_permittivity": 3.88, "refractive_index_at_589_nm": 2.03, "refractive_index_at_589_nm_by_polarisation": {"at 27° from b": 2.02, "at 54° from a": 2.03, "at 48° from c": 2.03}, "birefringence_at_long_wavelengths": 0.012, "birefringence_at_589_nm": 0.014, "abbe_number": 24, "onset_of_direct_absorption_at_1_per_μm_eV": 4.2, "onset_above_band_gap_eV": 0.19, "onset_of_direct_absorption_at_10_per_μm_eV": 4.7, "direct_absorption_at_589_nm_per_μm": 0, "efficiency_of_an_ideal_solar_cell_0.5_μm_thick_by_direct_absorption_percent": 0.0}, "structure": {"cell": {"a": 6.567, "b": 7.124, "c": 10.581, "alpha": 73.92, "beta": 76.12, "gamma": 71.34}, "sites": [["Cs", "2i", 0.2125, 0.2554, 0.09], ["Cs", "2i", 0.2759, 0.0003, 0.697], ["Li", "2i", 0.1612, 0.5618, 0.5574], ["P", "2i", 0.351, 0.6326, 0.272], ["S", "2i", 0.2402, 0.3823, 0.3776], ["S", "2i", 0.2406, 0.8464, 0.3868], ["S", "2i", 0.2419, 0.7478, 0.094], ["S", "2i", 0.3142, 0.4581, 0.7593]], "relaxed_in": "r²SCAN+rVV10", "starting_structure": "a guess, made by putting other elements into another crystal's structure, and relaxing or resizing it with learned potentials"}, "ground_state": {"method": "r²SCAN+rVV10", "program": "dft", "energy_above_hull_meV_per_atom": 14, "magnetic_order": "none"}, "notes_on_the_results": {"notes": ["Every transition is moved up by 0.75 eV, which makes the least direct gap 4.02 eV, as in HSE06. That is also its band gap, to within 0.02 eV.", "The transition across r²SCAN+rVV10's least direct gap, at Γ, is forbidden or nearly so: its Kane energy 2|p|²/m is under 0.01 eV. The first transition at that point whose mean Kane energy is 1 eV or more lies 0.61 eV higher.", "Some polarisation reaches 1 per μm at 4.18 eV, and at 4.26 eV all of them do, a spread of 0.08 eV. The first polarisation lies at 22° from b and the last at 53° from b, 65° apart.", "Up to 11 eV, the mean ε₂, smoothed by 0.1 eV, has peaks of 3.7 at 6.0 eV and 7.2 at 8.5 eV.", "The onsets share the error of HSE06's gap. In our tests on crystals other than halides to which it gave 4 to 6 eV, HSE06 missed 14 measured band gaps by 0.4 eV on average, nearly always too narrow, and 28 edges of absorption by as much, either way.", "The remaining notes are on the crystal's structure and ground state.", "The crystal lies 14 meV per atom above another structure of this formula, one from our own calculations in space group C2/c."]}, "run_times": {"this_property": ["HSE06 single point with band energies (16 atoms, 18 k-points, bands at 9 k-points): 21 s on 16 vCPUs (Intel Xeon).", "r²SCAN+rVV10 single point with independent-particle optics (16 atoms, 48 k-points, 12-point k-mesh for the optics, 130 bands, k·p interpolation between the k-points): 29 s on 16 vCPUs (Intel Xeon).", "r²SCAN+rVV10 single point with independent-particle optics (16 atoms, 48 k-points, 1 k-point for the optics, 34 empty bands): 14 s on 16 vCPUs (Intel Xeon).", "Together these used 17 vCPU-minutes."]}}